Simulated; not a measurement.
{"formula": "C11H12O2S2", "space_group": "P2_1", "property": "Bader charges", "method": {"name": "r²SCAN+rVV10, with Bader's analysis of the density", "program": "our DFT code", "known_error": "In our tests on over 100 crystals, our DFT code's and VASP's mean charges of an element differed by 0.01 e in the median, and by about 0.3 e at most, in perchlorates, where our DFT code's match a calculation with all the electrons."}, "notes": ["Sites are numbered by element in the order of the structure's list, and are given only where an element's atoms differ by 0.05 e or more.", "A Bader charge is not an oxidation state: in a salt it's usually smaller, and in an alloy it also counts how the atoms share the space.", "Our own script averages the atoms' charges, and gives any maximum of the density on a bond between two like atoms of a non-metal or metalloid to those atoms.", "The remaining notes are on the crystal's structure and ground state.", "In a crystal of molecules, the gap in r²SCAN+rVV10 was typically 35 to 45% narrower than by G₀W₀ in our tests."], "values": {"mean_charges_e": {"C": -0.08, "H": 0.07, "O": -1.33, "S": 1.34}, "charges_of_unlike_sites_e": {"C1": 0.0, "C2": -0.05, "C3": 0.01, "C4": -0.39, "C5": -0.04, "C6": -0.15, "C7": -0.04, "C8": -0.15, "C9": -0.05, "C10": -0.03, "C11": 0.03, "H1": 0.09, "H2": 0.1, "H3": 0.1, "H4": 0.04, "H5": 0.09, "H6": 0.04, "H7": 0.09, "H8": 0.1, "H9": 0.03, "H10": 0.09, "H11": 0.05, "H12": 0.04}, "mean_basin_volumes_Å3": {"C": 10.7, "H": 6.3, "O": 17.7, "S": 16.2}}, "structure": {"cell": {"a": 8.273, "b": 6.701, "c": 9.755, "beta": 101.13}, "sites": [["C", "2a", 0.0033, 0, 0.2587], ["C", "2a", 0.0793, 0.3358, 0.3737], ["C", "2a", 0.1086, 0.132, 0.3549], ["C", "2a", 0.1459, 0.5215, 0.8226], ["C", "2a", 0.1869, 0.4448, 0.4724], ["C", "2a", 0.2365, 0.4068, 0.0883], ["C", "2a", 0.2498, 0.0452, 0.4357], ["C", "2a", 0.2803, 0.7718, 0.0257], ["C", "2a", 0.3251, 0.3557, 0.554], ["C", "2a", 0.3564, 0.155, 0.5345], ["C", "2a", 0.3417, 0.5938, 0.1172], ["H", "2a", 0.0254, 0.9102, 0.6897], ["H", "2a", 0.0534, 0.8501, 0.2531], ["H", "2a", 0.1078, 0.4362, 0.0926], ["H", "2a", 0.1611, 0.6012, 0.4875], ["H", "2a", 0.1532, 0.8113, 0.0294], ["H", "2a", 0.275, 0.8886, 0.4206], ["H", "2a", 0.2865, 0.2874, 0.16], ["H", "2a", 0.3594, 0.902, 0.0545], ["H", "2a", 0.3419, 0.6378, 0.2255], ["H", "2a", 0.4064, 0.4427, 0.6324], ["H", "2a", 0.4632, 0.0824, 0.5961], ["H", "2a", 0.4697, 0.5618, 0.1116], ["O", "2a", 0.0998, 0.1485, 0.8939], ["O", "2a", 0.4506, 0.6417, 0.838], ["S", "2a", 0.2339, 0.3023, 0.9161], ["S", "2a", 0.2841, 0.7287, 0.8421]], "relaxed_in": "r²SCAN+rVV10", "starting_structure": "a measured one from the Crystallography Open Database"}, "ground_state": {"method": "r²SCAN+rVV10", "program": "our DFT code", "energy_above_hull_meV_per_atom": 233, "magnetic_order": "none"}, "notes_on_the_results": {"notes": ["The remaining notes are on the crystal's structure and ground state.", "Its volume ends 7% smaller than in the measured structure from which it began. The calculation leaves out thermal and zero-point expansion."]}, "run_times": {"this_property": ["Our DFT code, r²SCAN+rVV10 single point with Bader charges (54 atoms, 80 k-points): 28 s on 16 vCPUs (AMD EPYC)."]}}